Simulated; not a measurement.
{"formula": "Pd12Sn3Si", "space_group": "P4/mmm", "property": "electric field gradients and quadrupole couplings", "method": {"name": "r²SCAN", "program": "our DFT code", "known_error": "In our tests on 74 crystals, 83 quadrupole couplings of various elements lay typically 10% from the measured ones, and within 25% four times in five, though small ones can be far off."}, "notes": ["The gradients are for atoms at rest. Vzz is the tensor's principal value of largest size. A coupling is the size of eQVzz/h, for the isotope's tabulated quadrupole moment Q (Stone, IAEA, INDC(NDS)-0833, 2021). A site's number counts its element's sites in the structure's order.", "Spin–orbit coupling is left out, which can move the gradients at and beside Sn. In our tests it moved some heavy elements' by next to nothing, and Bi's in Bi₂Se₃ by over half."], "caution": "Some of these results are doubtful; see the notes after them.", "structure": {"cell": {"a": 3.97, "c": 15.795}, "sites": [["Pd", "1a", 0, 0, 0], ["Pd", "1b", 0, 0, 0.5], ["Pd", "2g", 0, 0, 0.256], ["Pd", "4i", 0, 0.5, 0.1278], ["Pd", "4i", 0, 0.5, 0.385], ["Sn", "1c", 0.5, 0.5, 0], ["Sn", "2h", 0.5, 0.5, 0.2554], ["Si", "1d", 0.5, 0.5, 0.5]], "relaxed_in": "r²SCAN", "starting_structure": "a calculated one from the Alexandria database"}, "values": {"sites": {"Pd1": {"Vzz_1e21_V_per_m2": -7.94, "asymmetry": 0.0, "Vzz_axis": "along c", "isotope": "105Pd", "quadrupole_coupling_size_MHz": 127, "highest_NQR_line_MHz": 38.0}, "Pd2": {"Vzz_1e21_V_per_m2": -8.26, "asymmetry": 0.0, "Vzz_axis": "along c", "isotope": "105Pd", "quadrupole_coupling_size_MHz": 132, "highest_NQR_line_MHz": 39.5}, "Pd3": {"Vzz_1e21_V_per_m2": -8.12, "asymmetry": 0.0, "Vzz_axis": "along c", "isotope": "105Pd", "quadrupole_coupling_size_MHz": 130, "highest_NQR_line_MHz": 38.9}, "Pd4": {"Vzz_1e21_V_per_m2": -8.09, "asymmetry": 0.08, "Vzz_axis": "at right angles to c", "isotope": "105Pd", "quadrupole_coupling_size_MHz": 129, "highest_NQR_line_MHz": 38.7}, "Pd5": {"Vzz_1e21_V_per_m2": -8.11, "asymmetry": 0.11, "Vzz_axis": "at right angles to c", "isotope": "105Pd", "quadrupole_coupling_size_MHz": 129, "highest_NQR_line_MHz": 38.7}, "Sn1": {"Vzz_1e21_V_per_m2": 0.23, "asymmetry": 0.0}, "Sn2": {"Vzz_1e21_V_per_m2": 1.16, "asymmetry": 0.0}, "Si": {"Vzz_1e21_V_per_m2": -0.56, "asymmetry": 0.0}}}, "ground_state": {"method": "r²SCAN", "program": "our DFT code", "energy_above_hull_meV_per_atom": 60, "magnetic_order": "none"}, "notes_on_the_results": {"notes": ["By Löwdin's projections, Pd2's d orbitals hold 9.32 electrons, and dxy + dx²−y² − (dxz + dyz)/2 − dz² is −0.07, with z along the axis of Vzz; Pd3's d orbitals hold 9.37 electrons, and dxy + dx²−y² − (dxz + dyz)/2 − dz² is −0.05, with z along the axis of Vzz; Pd5's d orbitals hold 9.33 electrons, and dxy + dx²−y² − (dxz + dyz)/2 − dz² is −0.06, with z along the axis of Vzz. These counts move charge from anions to cations, so they compare only between sites with like neighbours, and to about 0.03 electron. A positive imbalance makes Vzz more positive, but uneven p orbitals, which aren't counted, often outweigh it.", "The gradient at Pd1, Pd2, Pd3, Pd4 and Pd5 is what is left of large parts that cancel. In our repeats of gradients over 0.3 × 10²¹ V/m² that passed our other checks, our DFT code's and VASP's sizes differed by over a quarter at 3 of 36 sites of Pd and 12 of 55 of Pt.", "At Sn1, Sn2 and Si, a coarser mesh of k-points may change the gradient by up to a quarter, or by 0.04 × 10²¹ V/m² where it is small."]}, "run_times": {"this_property": ["Our DFT code, r²SCAN single point with electric field gradients (16 atoms, 768 k-points): 31 s on 16 vCPUs (Intel Xeon).", "Our DFT code, r²SCAN single point with electric field gradients (16 atoms, 392 k-points): 67 s on 4 vCPUs (Intel Xeon).", "Our DFT code, r²SCAN single point (16 atoms, 864 k-points): 43 s on 16 vCPUs (Intel Xeon).", "Together these used 24 vCPU-minutes."]}}